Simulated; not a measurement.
{"formula": "La3MgAlS7", "space_group": "P6_3", "property": "point defect", "of": {"defect": "interstitial H"}, "method": {"name": "r²SCAN supercell at one k-point, searched from several starting structures in PBEsol, corrected for its size, and set against HSE06's band edges", "program": "VASP 6.6.1, with our DFT code for the band edges and the permittivity, and pydefect 0.10.1 for the correction", "known_error": "Hydrogen's levels were 0.07 eV from measured ones on average in eight semiconductors, though in wide gaps it came out deep where a shallow state is also seen; formation energies were 0.5 eV off for Schottky and Frenkel pairs, nearly all in halides, and a like calculation of neutral oxygen vacancies was 0.8 eV off."}, "notes": ["Charges from +1 to −1 were calculated, in a supercell of 48 atoms whose images lie 10.3 Å apart. There, at one mean-value k-point, away from Γ, VASP relaxed eleven defect structures with PBEsol, and then, with r²SCAN, the best at each charge that the defect held. A relaxation stops, often at its first step in the second functional, once it is predicted to gain under 4 meV more in the first or 8 meV in the second, and that gain is counted. One that runs out of steps may have up to 50 meV left. The size correction (after Kumagai and Oba) uses a static permittivity of 15.4 to 20.0 by axis.", "Only its likeliest places were calculated, so a lower one may have been missed. Only the nearest neighbours are listed, so longer bonds may be left out. HSE06 often makes so wide a gap too narrow, by a few tenths of an eV or, in the widest, by over 2 eV, so levels may lie further from one edge or both than is given, and one just inside the true gap may be missed. The edges' error also passes into the formation energies of charged states, and of those with a shallow or localised carrier.", "The remaining notes are on the crystal's structure and ground state.", "The gap in r²SCAN is typically 20 to 30% too narrow, by our tests."], "caution": "Some of these results are doubtful; see the notes after them.", "values": {"host_band_gap_eV": 3.37, "stable_charges": [1, -1], "further_charges_may_be_stable": true, "transition_levels": [{"charges": "+1/-1", "above_valence_band_eV": 1.93, "below_conduction_band_eV": 1.44}], "formation_energy_with_fermi_level_at_valence_band_top_eV": {"+1": -0.15, "-1": 3.7}, "formation_energy_with_fermi_level_in_mid_gap_eV": 1.53, "growth_for_these_energies": {"favours_the_defect": "most", "chemical_potentials_from_elements_at_0_K_eV": {"H": -0.71}, "in_equilibrium_with": ["H₂ gas at 1000 K and 1 bar"]}}, "structure": {"cell": {"a": 10.251, "c": 6.116}, "sites": [["La", "6c", 0.1396, 0.376, 0], ["Mg", "2a", 0, 0, 0.2909], ["Al", "2b", "1/3", "2/3", 0.4201], ["S", "2b", "1/3", "2/3", 0.7834], ["S", "6c", 0.0886, 0.234, 0.5473], ["S", "6c", 0.1031, 0.5833, 0.2743]], "relaxed_in": "r²SCAN", "starting_structure": "a calculated one from the Materials Project"}, "ground_state": {"method": "r²SCAN", "program": "our DFT code", "energy_above_hull_meV_per_atom": 0, "magnetic_order": "none"}, "notes_on_the_results": {"notes": ["Aligned by the mean electrostatic potential, HSE06's valence-band top lies 0.37 eV below r²SCAN's, and its conduction-band bottom 0.20 eV above r²SCAN's, whose gap is 2.80 eV with the supercell's settings. Unless it is said below, a deep level stays put while those edges move, so its depth changes by that edge's shift.", "The level (+1/−1) is where those two charges cross, but the charge 0 may be stable between them, since the search for a trapped electron found only one that has at most a quarter of its orbital on any one atom, and whose depth this method can't give. Such a carrier can still be a small polaron that one atom shares with its neighbours. By r²SCAN or r²SCAN+rVV10, with the self-interaction taken out, most that we examined had over two thirds of their orbital on seven atoms. The charge of −1 may not be stable at all, since the state at a charge of 0 may lie lower.", "At a charge of +1, it has 1 S at 1.38 Å. At a charge of −1, it has 2 La at 2.17 Å and 1 S at 2.60 Å.", "Much of the conduction-band bottom lies on La, whose 4f levels r²SCAN misplaces, so the defect's levels are less sure than usual.", "These further numbers aren't settled. A state at a charge of 0 isn't counted, since a carrier might trap itself more deeply. If it is counted, then by r²SCAN's own states, at +1, 0 and −1, the metastable (+1/0) lies 0.75 eV below the conduction-band bottom. At a charge of 0 the search for a trapped electron found one that is bound by 0.65 eV, but only 23% of it lies on its leading atom. The distortion that traps the electron costs 1.45 eV, so that its light would peak at 1.27 eV.", "H₂ is taken as no richer than at 1000 K and 1 bar, and all else is at 0 K. Steam and hydrogen's other gaseous compounds are counted only as solids at 0 K, so in a crystal that hydrogen reduces easily the true formation energy is higher. With the Fermi level less than 0.15 eV above the valence-band top its energy is below zero, so it would form until it had pushed the Fermi level back."]}, "run_times": {"this_property": ["Our DFT code, r²SCAN single point (24 atoms, 36 k-points): 25 s on 4 vCPUs (Intel Xeon).", "Our DFT code, HSE06 single point with band energies (24 atoms, 36 k-points, bands at 1 k-point): 2.5 min on 32 vCPUs (Intel Xeon).", "Our DFT code, r²SCAN single point with band energies (24 atoms, 45 k-points, bands at 4 k-points): 27 s on 4 vCPUs (Intel Xeon).", "Our DFT code, r²SCAN DFPT Γ-point phonons, permittivity and Born charges with their ground state (24 atoms, 36 k-points, further k-points of its own for the field's response): 2.2 min on 16 vCPUs (AMD EPYC).", "pydefect, finite-size charge corrections, 16 runs: 2 to 3 s each on 4 vCPUs, summing to 33 s.", "Its runs, timed or not, include those on the perfect crystal, and any on an element, but not those behind its hull of competing phases."]}}